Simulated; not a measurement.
{"formula": "CoAs2", "space_group": "P2_1/c", "property": "elastic stiffness", "method": {"name": "r²SCAN, from the stresses under strains of about 1% with the atoms relaxed, at 0 K", "program": "dft", "known_error": "In our tests of r²SCAN on semiconductors and insulators without moments, the bulk modulus was typically 6% from the measured one (167 crystals), and the shear modulus 4%, mostly too high (57)."}, "notes": ["The constants are the independent ones, in Voigt's notation, with x along a and y in the plane of a and b.", "The first three moduli are a polycrystal's, as Hill's means of Reuss's and Voigt's bounds, and they give the sound speeds and the Debye temperature. The hydrostatic bulk modulus is a single crystal's, in the limit of zero pressure. The minimum conductivity is Cahill's estimate of what vibrations alone would carry in the same solid fully disordered, at high temperature, and isn't the crystal's.", "An elastically stable crystal can still have unstable vibrations."], "caution": "The crystal's structure or ground state is in some doubt; see the notes after the results.", "values": {"bulk_modulus_GPa": 142, "shear_modulus_GPa": 104, "young_modulus_GPa": 252, "poisson_ratio": 0.2, "elastically_stable": true, "elastic_constants_GPa": {"C11": 296, "C12": 54.4, "C13": 74.1, "C22": 344, "C23": 53.2, "C33": 284, "C44": 99.2, "C55": 83.2, "C66": 125, "C15": 16.4, "C25": -8.1, "C35": -46.5, "C46": -29.7}, "density_g_per_cm3": 7.54, "hydrostatic_bulk_modulus_GPa": 140, "bulk_modulus_bounds_GPa": [140, 143], "shear_modulus_bounds_GPa": [98.1, 111], "universal_anisotropy_index": 0.67, "bulk_over_shear_modulus": 1.35, "young_moduli_along_x_y_z_GPa": [261, 328, 231], "linear_compressibilities_along_x_y_z_per_TPa": [2.22, 2.16, 2.76], "longitudinal_sound_speed_km_per_s": 6.11, "transverse_sound_speed_km_per_s": 3.72, "mean_sound_speed_km_per_s": 4.11, "debye_temperature_K": 493, "minimum_lattice_thermal_conductivity_W_per_m_K": 1.2}, "measured": ["Measured: density 7.477 g/cm³ (Co-safflorite, monoclinic, 299 K, X-ray cell volume).", "Measured: density 7.4 g/cm³.", "Measured: density 7.2 g/cm³."], "structure": {"cell": {"a": 5.886, "b": 5.847, "c": 5.937, "beta": 115.78}, "sites": [["Co", "4e", 0.2286, 0.0012, 0.2157], ["As", "4e", 0.1571, 0.1344, 0.8259], ["As", "4e", 0.3459, 0.6324, 0.1335]], "relaxed_in": "r²SCAN", "starting_structure": "a measured one from the Crystallography Open Database"}, "ground_state": {"method": "r²SCAN", "program": "dft", "energy_above_hull_meV_per_atom": 0, "magnetic_order": "none"}, "notes_on_the_results": {"notes": ["The remaining notes are on the crystal's structure and ground state.", "In r²SCAN, a gap as narrow as this crystal's is often half the real one, or less."]}, "run_times": {"this_property": ["r²SCAN relaxation in a fixed cell for the elastic constants, 8 runs (12 atoms, 11×11×11 k-mesh): from 2.0 min (5 steps) to 5.4 min (4 steps) on 16 vCPUs (AMD EPYC), summing to 29 min."]}}